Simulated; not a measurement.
{"formula": "MgNbPd4", "space_group": "C2/m", "property": "relaxed structure and formation energy", "method": {"name": "r²SCAN", "program": "dft", "known_error": "On alloys and other crystals with few anions or none in our tests, it missed measured formation enthalpies by 0.05 eV per atom and volumes by 1.5% on average. Its competing phases and elements may have used any of our builds. Put on one zero, their energies agreed within 0.13 meV per atom in nine of ten, but about one magnetic run in fifty ended in another state."}, "notes": ["A learned potential took the relaxation's first steps, and DFT finished it. No distortion of lower symmetry was looked for, except any that an order of spins or orbitals brings, so the crystal may be unstable against one.", "The hull is built from a list of measured and predicted phases of these elements, in the same method. Most of those were relaxed by a learned potential and then loosely by DFT, which in a few left the potential's cell as it was.", "In our tests the cohesive energies of 22 transition metals missed by 0.4 eV per atom on average, and a compound carries its elements' errors in proportion.", "The states at the Fermi level are averaged over about 0.1 eV.", "A label such as Pd1 counts that element's sites, in the structure's order.", "The formation energy is relative to hcp Mg, bcc Nb and fcc Pd (ferromagnetic in r²SCAN, unlike the real metal; the moments lower that metal by about 10 meV per Pd atom).", "Our list of phases has no other structure of this formula, so none was compared."], "structure": {"cell": {"a": 9.378, "b": 2.842, "c": 7.672, "beta": 114.26}, "sites": [["Mg", "2a", 0, 0, 0], ["Nb", "2c", 0, 0, 0.5], ["Pd", "4i", 0.3319, 0, 0.6667], ["Pd", "4i", 0.3373, 0, 0.1669]], "relaxed_in": "r²SCAN", "before_relaxation": {"source": "a calculated one from the Alexandria database", "space_group": "C2/m", "cell": {"a": 9.43, "b": 2.87, "c": 7.757, "beta": 114.24}, "sites": [["Mg", "2a", 0, 0, 0], ["Nb", "2c", 0, 0, 0.5], ["Pd", "4i", 0.3318, 0, 0.6667], ["Pd", "4i", 0.3374, 0, 0.1668]]}}, "values": {"formation_energy_eV_per_atom": -0.458, "energy_above_hull_meV_per_atom": 79, "cohesive_energy_eV_per_atom": 4.55, "band_gap_eV": 0.0, "states_at_fermi_level_per_eV_per_atom": 0.49, "unenhanced_sommerfeld_coefficient_mJ_per_K2_per_mol_of_atoms": 1.16, "density_g_per_cm3": 9.67, "volume_Å3_per_atom": 15.53, "magnetic_order": "none", "dimensions_of_bonding": 3, "is_polar": false, "nearest_neighbours_Å": {"Mg–Pd": 2.76, "Nb–Pd": 2.77, "Pd–Pd": 2.77}, "neighbours": {"Mg": "10 Pd (4 at 2.76, 4 at 2.78 and 2 at 2.88 Å) and 2 Mg at 2.84 Å [cuboctahedron]", "Nb": "10 Pd (4 at 2.77, 4 at 2.79 and 2 at 2.84 Å) and 2 Nb at 2.84 Å [cuboctahedron]", "Pd1": "7 Pd at 2.77 to 2.84 Å, 2 Mg at 2.78 Å and 3 Nb (2 at 2.79 and 1 at 2.84 Å) [cuboctahedron]", "Pd2": "3 Mg (2 at 2.76 and 1 at 2.88 Å), 2 Nb at 2.77 Å and 7 Pd (4 at 2.80, 1 at 2.83 and 2 at 2.84 Å) [cuboctahedron]"}, "shortest_distances_of_other_pairs_Å": {"Mg–Nb": 3.84}, "lowest_mixture_of_other_formulas": [{"formula": "MgNbPd6", "space_group": "P4/mmm", "share_of_atoms": 0.444, "formation_energy_eV_per_atom": -0.523, "structure_is_by_analogy": true}, {"formula": "NbPd2", "space_group": "Immm", "share_of_atoms": 0.333, "formation_energy_eV_per_atom": -0.436, "structure_is_from": "the Materials Project"}, {"formula": "MgPd", "space_group": "Pm-3m", "share_of_atoms": 0.222, "formation_energy_eV_per_atom": -0.717, "structure_is_from": "the Materials Project"}], "energy_above_that_mixture_meV_per_atom": 79}, "notes_on_the_results": {"notes": ["No lower state came from starting with parallel or opposed spins."]}, "run_times": {"relaxation_and_ground_state": ["The learned potential PET-MAD, first guess at the structure, which DFT may not use (6 atoms): 9 s on 4 vCPUs (Intel Xeon).", "r²SCAN single point, 8 runs (6 atoms): from 5 s (400 k-points, light settings) to 17 s (972 k-points) on 4 vCPUs (AMD EPYC), summing to 74 s.", "r²SCAN single point, 4 runs (12 atoms, spin-polarised, light settings): from 5 s (200 k-points) to 14 s (192 k-points) on 16 vCPUs, summing to 33 s.", "r²SCAN relaxation, 2 runs (6 atoms): 5 s (432 k-points, 6 steps) and 12 s (972 k-points, 5 steps) on 16 vCPUs.", "r²SCAN single point with band energies (6 atoms, 525 k-points, bands at 614 k-points): 8 s on 16 vCPUs (AMD EPYC).", "Together these used 21 vCPU-minutes."]}}